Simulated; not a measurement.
{"formula": "ZrFeIrIn", "space_group": "F-43m", "property": "Bader charges", "method": {"name": "r²SCAN, with Bader's analysis of the density", "program": "our DFT code", "known_error": "In our tests on over 100 crystals, our DFT code's and VASP's mean charges of an element differed by 0.01 e in the median, and by about 0.3 e at most, in perchlorates, where our DFT code's match a calculation with all the electrons."}, "notes": ["A Bader charge is not an oxidation state: in a salt it's usually smaller, and in an alloy it also counts how the atoms share the space.", "Our own script averages the atoms' charges, and gives any maximum of the density on a bond between two like atoms of a non-metal or metalloid to those atoms.", "Electrons between the atoms, as in an electride, count as an atom's unless the density has a maximum there.", "The values leave out spin–orbit coupling.", "The remaining notes are on the crystal's structure and ground state.", "r²SCAN puts the magnetic metals Cr, Fe and Co too low in energy beside many of their compounds, so one that has been made can seem unstable, most of all where that element is among its competing phases.", "A non-collinear magnetic order, of which none was calculated, may be lower.", "r²SCAN can give a metal moments that are too large, or that the real one lacks, and can choose the wrong order."], "caution": "The crystal's structure or ground state is in some doubt; see the notes after the results.", "structure": {"cell": {"a": 6.464}, "sites": [["Zr", "4a", 0, 0, 0], ["Fe", "4c", 0.25, 0.25, 0.25], ["Ir", "4d", 0.75, 0.75, 0.75], ["In", "4b", 0.5, 0.5, 0.5]], "relaxed_in": "r²SCAN", "starting_structure": "a calculated one from the Alexandria database"}, "values": {"mean_charges_e": {"Zr": 1.56, "Fe": -0.07, "Ir": -1.76, "In": 0.27}, "mean_basin_volumes_Å3": {"Zr": 13.2, "Fe": 14.3, "Ir": 23.4, "In": 16.6}}, "ground_state": {"method": "r²SCAN", "program": "our DFT code", "energy_above_hull_meV_per_atom": 147, "magnetic_order": "antiferromagnetic"}, "notes_on_the_results": {"notes": ["The remaining notes are on the crystal's structure and ground state.", "In its magnetic order, a distortion strains the crystal by up to 1.5%, which is averaged out in the structure that is given."]}, "run_times": {"this_property": ["Our DFT code, r²SCAN single point with Bader charges (8 atoms, 1,728 k-points, spin-polarised): 47 s on 16 vCPUs (AMD EPYC)."]}}